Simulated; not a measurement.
{"formula": "Ba2CuO2F2", "space_group": "I4/mmm", "property": "band gap", "method": {"name": "HSE06, without phonons or spin–orbit coupling", "program": "dft", "known_error": "In our tests on nine magnetic oxides of copper, HSE06's gap was always wider than the measured one, by 1.4 eV on average."}, "notes": ["Whether the gap is direct is judged in the zone of the magnetic cell, which is twice as large as the crystal's primitive cell and folds its bands.", "Excitations within a partly filled d shell can absorb light far below this gap.", "The remaining notes are on the crystal's structure and ground state.", "r²SCAN can choose the wrong magnetic order, or give one to a crystal that really has none."], "values": {"band_gap_eV": 2.65, "gap_type": "indirect", "least_direct_gap_eV": 3.53, "sizes_of_the_largest_moments_within_atomic_spheres_μB": {"Cu": 0.66}}, "structure": {"cell": {"a": 3.916, "c": 14.592}, "sites": [["Ba", "4e", 0, 0, 0.3716], ["Cu", "2a", 0, 0, 0], ["O", "4c", 0, 0.5, 0], ["F", "4e", 0, 0, 0.1842]], "relaxed_in": "r²SCAN", "starting_structure": "a calculated one from the Open Quantum Materials Database"}, "ground_state": {"method": "r²SCAN", "program": "dft", "energy_above_hull_meV_per_atom": 7, "band_gap_eV": 0.46, "magnetic_order": "antiferromagnetic"}, "run_times": {"this_property": ["HSE06 single point with band energies (14 atoms, 36 k-points, bands at 6 k-points, spin-polarised): 36 s on 16 vCPUs (AMD EPYC)."]}}